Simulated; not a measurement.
{"formula": "Ir2Zn5", "space_group": "C2/c", "property": "Bader charges", "method": {"name": "r²SCAN, with Bader's analysis of the density", "program": "our DFT code", "known_error": "In our tests on over 100 crystals, our DFT code's and VASP's mean charges of an element differed by 0.01 e in the median, and by about 0.3 e at most, in perchlorates, where our DFT code's match a calculation with all the electrons."}, "notes": ["Sites are numbered by element in the order of the structure's list, and are given only where an element's atoms differ by 0.05 e or more.", "A Bader charge is not an oxidation state: in a salt it's usually smaller, and in an alloy it also counts how the atoms share the space.", "Our own script averages the atoms' charges, and gives any maximum of the density on a bond between two like atoms of a non-metal or metalloid to those atoms.", "Electrons between the atoms, as in an electride, count as an atom's unless the density has a maximum there.", "The values leave out spin–orbit coupling."], "structure": {"cell": {"a": 12.461, "b": 4.5, "c": 7.048, "beta": 97.39}, "sites": [["Ir", "8f", 0.0835, 0.1892, 0.1056], ["Zn", "4e", 0, 0.7008, 0.25], ["Zn", "8f", 0.1258, 0.3146, 0.4598], ["Zn", "8f", 0.2133, 0.1623, 0.8274]], "relaxed_in": "r²SCAN", "starting_structure": "a calculated one from the Alexandria database"}, "values": {"mean_charges_e": {"Ir": -0.98, "Zn": 0.39}, "charges_of_unlike_sites_e": {"Zn1": 0.48, "Zn2": 0.39, "Zn3": 0.35}, "mean_basin_volumes_Å3": {"Ir": 19.5, "Zn": 11.8}}, "ground_state": {"method": "r²SCAN", "program": "our DFT code", "energy_above_hull_meV_per_atom": 54, "magnetic_order": "none"}, "run_times": {"this_property": ["Our DFT code, r²SCAN single point with Bader charges (14 atoms, 480 k-points): 30 s on 16 vCPUs (AMD EPYC)."]}}